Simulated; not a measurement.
{"series": "CCHCHCCCO* → CCHCHCC* + CO*, on the clean faces of conductors", "what_changes": "the face", "about": "These values are gathered from the members' own records, and the series may have further members that aren't given here. A pair of members is compared in the methods that have both. The methods disagree on it if two put it in opposite orders, each by more than any stated margin, and it's otherwise too close to tell if one is within that margin. Signs are counted likewise. A percentage is null where the mean size is within the margin. Agreement between methods doesn't show that they're right.", "quantities": [{"quantity": "the reaction's energy, in eV", "methods_and_checks": ["Plane-wave PAW DFT. rev-vdW-DF2 made the structures and vibrations, from starts that learned potentials proposed, and r²SCAN+rVV10, optB88-vdW and RPBE are single points on those structures. optB88-vdW is close kin to rev-vdW-DF2, so their agreement shows little, and RPBE has no dispersion, so it binds large fragments too weakly. A star marks what is adsorbed. Each fragment is alone in its cell on a clean face, where a film that grows is crowded and rough. Energies are electronic, with no zero-point energy unless they say so. Against 9 binding energies of H, O and small molecules on Ru, Rh and Ir, derived from measurements, the mean absolute error was 0.33 eV (29% of the mean size) in rev-vdW-DF2, 0.49 (43%) in r²SCAN+rVV10, 0.33 (29%) in optB88-vdW and 0.29 (25%) in RPBE. In rev-vdW-DF2, all of them were too strong. RPBE's error is mostly that of NH₃ and two alkanes, which it binds too weakly or not at all. In rev-vdW-DF2, 7 differences between them of over 0.2 eV (0.61 on average) were 25% off, and 100% had the right sign. So rev-vdW-DF2 missed our pass mark (0.2 eV and 25%, with differences under 50% off and 85% right in sign). Trends between faces are barely tested. No measured case had a halogen, a precursor or a large ligand, or was on Mo or a compound."], "members": [{"member": "Ir(211)", "rev-vdW-DF2": -1.39, "r²SCAN+rVV10": -1.53, "optB88-vdW": -1.45, "RPBE": -1.74}, {"member": "Mo(111)", "rev-vdW-DF2": -0.25, "r²SCAN+rVV10": -0.17, "optB88-vdW": -0.24, "RPBE": -0.24}, {"member": "Rh(211)", "rev-vdW-DF2": -1.16, "r²SCAN+rVV10": -1.2, "optB88-vdW": -1.22, "RPBE": -1.48}], "agreement": {"margin": 0.05, "all methods but RPBE": {"on_each_member's_sign": {"agree": 3, "disagree": 0}, "on_each_pair's_order": {"agree": 3, "disagree": 0}}, "all methods": {"on_each_member's_sign": {"agree": 3, "disagree": 0}, "on_each_pair's_order": {"agree": 3, "disagree": 0}}, "r²SCAN+rVV10 against rev-vdW-DF2": {"on_each_member's_sign": {"agree": 3, "disagree": 0}, "on_each_pair's_order": {"agree": 3, "disagree": 0}, "mean_difference": -0.0333, "mean_absolute_difference_as_percent_of_the_mean_size": 9.3, "mean_absolute_difference_in_changes_between_members_as_percent_of_their_mean_size": 19.3}, "optB88-vdW against rev-vdW-DF2": {"on_each_member's_sign": {"agree": 3, "disagree": 0}, "on_each_pair's_order": {"agree": 3, "disagree": 0}, "mean_difference": -0.0367, "mean_absolute_difference_as_percent_of_the_mean_size": 4.6, "mean_absolute_difference_in_changes_between_members_as_percent_of_their_mean_size": 6.1}, "RPBE against rev-vdW-DF2": {"on_each_member's_sign": {"agree": 3, "disagree": 0}, "on_each_pair's_order": {"agree": 3, "disagree": 0}, "mean_difference": -0.22, "mean_absolute_difference_as_percent_of_the_mean_size": 24.3, "mean_absolute_difference_in_changes_between_members_as_percent_of_their_mean_size": 31.6}}}, {"quantity": "the barrier, as the rise from the reactants to the highest of them, the top and the products, in eV", "methods_and_checks": ["Plane-wave PAW DFT. rev-vdW-DF2 made the structures and vibrations, from starts that learned potentials proposed, and r²SCAN+rVV10, optB88-vdW and RPBE are single points on those structures. optB88-vdW is close kin to rev-vdW-DF2, so their agreement shows little, and RPBE has no dispersion, so it binds large fragments too weakly. A star marks what is adsorbed. Each fragment is alone in its cell on a clean face, where a film that grows is crowded and rough. Energies are electronic, with no zero-point energy unless they say so. Against 15 barriers of small molecules on Ru, Rh, Ir and NiAl, derived from measurements (three are those of functionals that match molecular beams, one of them RPBE), the mean absolute error was 0.41 eV (46% of the mean size) in rev-vdW-DF2, 0.50 (55%) in r²SCAN+rVV10, 0.35 (39%) in optB88-vdW and 0.16 (18%) in RPBE. On average rev-vdW-DF2 put the 7 from the gas 0.56 eV (77%) too low, the 5 splittings on the surface 0.29 eV (31%) too low and the 3 recombinations 0.28 eV (22%) too high. In rev-vdW-DF2, 29 differences between them of over 0.2 eV (0.87 on average) were 58% off, and 86% had the right sign. So rev-vdW-DF2 missed our pass mark (0.2 eV and 25%, with differences under 50% off and 85% right in sign). RPBE met it. Trends between faces are barely tested. No measured case had a halogen, a precursor or a large ligand, or was on Mo or a silicide."], "members": [{"member": "Ir(211)", "rev-vdW-DF2": 0.26, "r²SCAN+rVV10": 0.37, "optB88-vdW": 0.14, "RPBE": 0.02}, {"member": "Mo(111)", "rev-vdW-DF2": 0.67, "r²SCAN+rVV10": 0.7, "optB88-vdW": 0.65, "RPBE": 0.62}, {"member": "Rh(211)", "rev-vdW-DF2": 0.27, "r²SCAN+rVV10": 0.32, "optB88-vdW": 0.24, "RPBE": 0.05}], "agreement": {"margin": 0.05, "all methods but RPBE": {"on_each_member's_sign": {"agree": 3, "disagree": 0}, "on_each_pair's_order": {"agree": 2, "disagree": 0, "too_close_to_tell": 1}}, "all methods": {"on_each_member's_sign": {"agree": 1, "disagree": 0, "too_close_to_tell": 2}, "on_each_pair's_order": {"agree": 2, "disagree": 0, "too_close_to_tell": 1}}, "r²SCAN+rVV10 against rev-vdW-DF2": {"on_each_member's_sign": {"agree": 3, "disagree": 0}, "on_each_pair's_order": {"agree": 2, "disagree": 0, "too_close_to_tell": 1}, "mean_difference": 0.0633, "mean_absolute_difference_as_percent_of_the_mean_size": 15.8, "mean_absolute_difference_in_changes_between_members_as_percent_of_their_mean_size": 19.5}, "optB88-vdW against rev-vdW-DF2": {"on_each_member's_sign": {"agree": 3, "disagree": 0}, "on_each_pair's_order": {"agree": 2, "disagree": 0, "too_close_to_tell": 1}, "mean_difference": -0.0567, "mean_absolute_difference_as_percent_of_the_mean_size": 14.2, "mean_absolute_difference_in_changes_between_members_as_percent_of_their_mean_size": 24.4}, "RPBE against rev-vdW-DF2": {"on_each_member's_sign": {"agree": 1, "disagree": 0, "too_close_to_tell": 2}, "on_each_pair's_order": {"agree": 2, "disagree": 0, "too_close_to_tell": 1}, "mean_difference": -0.17, "mean_absolute_difference_as_percent_of_the_mean_size": 42.5, "mean_absolute_difference_in_changes_between_members_as_percent_of_their_mean_size": 46.3}}}]}